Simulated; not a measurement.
{"formula": "MgCu8In3", "space_group": "R3m", "property": "electric field gradients and quadrupole couplings", "method": {"name": "r²SCAN", "program": "dft", "known_error": "In our tests on 74 crystals, 83 quadrupole couplings of various elements lay typically 10% from the measured ones, and within 25% four times in five, though small ones can be far off."}, "notes": ["The gradients are for atoms at rest. Vzz is the tensor's principal value of largest size. A coupling is the size of eQVzz/h, for the isotope's tabulated quadrupole moment Q (Stone, IAEA, INDC(NDS)-0833, 2021). A site's number counts its element's sites in the structure's order.", "Spin–orbit coupling is left out, which can move the gradients at and beside In. In our tests it moved some heavy elements' by next to nothing, and Bi's in Bi₂Se₃ by over half."], "structure": {"cell": {"a": 4.954, "c": 24.423}, "sites": [["Mg", "3a", 0, 0, 0], ["Cu", "3a", 0, 0, 0.1865], ["Cu", "3a", 0, 0, 0.6866], ["Cu", "9b", 0.167, 0.833, 0.2705], ["Cu", "9b", 0.1669, 0.8331, 0.7695], ["In", "3a", 0, 0, 0.3719], ["In", "3a", 0, 0, 0.498], ["In", "3a", 0, 0, 0.8773]], "relaxed_in": "r²SCAN", "starting_structure": "a calculated one from the Alexandria database"}, "values": {"sites": {"Mg": {"Vzz_1e21_V_per_m2": -0.13, "asymmetry": 0.0, "isotope": "25Mg", "quadrupole_coupling_size_MHz": 0.603, "highest_NQR_line_MHz": 0.181}, "Cu1": {"Vzz_1e21_V_per_m2": -6.51, "asymmetry": 0.0, "Vzz_axis": "along c", "isotope": "63Cu", "quadrupole_coupling_size_MHz": 34.6, "highest_NQR_line_MHz": 17.3}, "Cu2": {"Vzz_1e21_V_per_m2": -6.56, "asymmetry": 0.0, "Vzz_axis": "along c", "isotope": "63Cu", "quadrupole_coupling_size_MHz": 34.9, "highest_NQR_line_MHz": 17.5}, "Cu3": {"Vzz_1e21_V_per_m2": -6.38, "asymmetry": 0.04, "Vzz_axis": "at 34° to its shortest bond (to Cu)", "isotope": "63Cu", "quadrupole_coupling_size_MHz": 34.0, "highest_NQR_line_MHz": 17.0}, "Cu4": {"Vzz_1e21_V_per_m2": -6.83, "asymmetry": 0.03, "Vzz_axis": "at 34° to its shortest bond (to Cu)", "isotope": "63Cu", "quadrupole_coupling_size_MHz": 36.3, "highest_NQR_line_MHz": 18.2}, "In1": {"Vzz_1e21_V_per_m2": null}, "In2": {"Vzz_1e21_V_per_m2": 1.26, "asymmetry": 0.0, "isotope": "115In", "quadrupole_coupling_size_MHz": 23.5, "highest_NQR_line_MHz": 3.92}, "In3": {"Vzz_1e21_V_per_m2": null}}}, "ground_state": {"method": "r²SCAN", "program": "dft", "energy_above_hull_meV_per_atom": 5, "magnetic_order": "none"}, "notes_on_the_results": {"notes": ["In 10²¹ V/m², Vzz comes out as +1.51 (asymmetry 0.00) at In1 and −0.66 (asymmetry 0.00) at In3. That isn't given as a value, since it changes much with the k-points.", "By Löwdin's projections, Cu1's d orbitals hold 9.77 electrons, and dxy + dx²−y² − (dxz + dyz)/2 − dz² is 0.00, with z along the axis of Vzz; Cu2's d orbitals hold 9.79 electrons, and dxy + dx²−y² − (dxz + dyz)/2 − dz² is +0.01, with z along the axis of Vzz; Cu4's d orbitals hold 9.77 electrons, and dxy + dx²−y² − (dxz + dyz)/2 − dz² is 0.00, with z along the axis of Vzz. These counts move charge from anions to cations, so they compare only between sites with like neighbours, and to about 0.03 electron. A positive imbalance makes Vzz more positive, but uneven p orbitals, which aren't counted, often outweigh it.", "At Mg and In2, a coarser mesh of k-points may change the gradient by up to a quarter, or by 0.04 × 10²¹ V/m² where it is small."]}, "run_times": {"this_property": ["r²SCAN single point with electric field gradients (12 atoms, 1,323 k-points): 27 s on 16 vCPUs (AMD EPYC).", "r²SCAN single point with electric field gradients (12 atoms, 500 k-points): 50 s on 4 vCPUs (AMD EPYC).", "r²SCAN single point (12 atoms, 500 k-points): 67 s on 4 vCPUs (AMD EPYC).", "Together these used 15 vCPU-minutes."]}}